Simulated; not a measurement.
{"formula": "CsGeCl3", "space_group": "R3m", "property": "relaxed structure and ground state", "method": {"name": "r²SCAN", "program": "dft", "in_general": "The crystal is relaxed with density functional theory in a plane-wave PAW code, using r²SCAN, a meta-GGA functional, with spin. DFT starts from a learned potential's guess (PET-MAD or PET-OMat) where that lies near the starting structure, and from the starting structure too where the guess goes far. A few collinear magnetic orders are tried wherever a moment survives, and the relaxation keeps the starting symmetry unless such an order lowers it. All this is at 0 K, for perfectly ordered crystals, without zero-point energy, spin–orbit coupling, a Hubbard U or long-range dispersion forces."}, "structure": {"cell": {"a": 7.682, "c": 9.51}, "sites": [["Cs", "3a", 0, 0, 0], ["Ge", "3a", 0, 0, 0.4833], ["Cl", "9b", 0.1512, 0.8488, 0.3505]], "relaxed_in": "r²SCAN", "starting_structure": "a calculated one from the Materials Project", "before_relaxation": {"space_group": "R3m", "cell": {"a": 7.694, "c": 9.535}, "sites": [["Cs", "3a", 0, 0, 0], ["Ge", "3a", 0, 0, 0.4829], ["Cl", "9b", 0.1506, 0.8494, 0.351]]}}, "values": {"volume_Å3_per_atom": 32.4, "density_g_per_cm3": 3.2, "formation_energy_eV_per_atom": -1.536, "cohesive_energy_eV_per_atom": 3.23, "band_gap_eV": 2.36, "least_direct_gap_eV": 2.36, "magnetic_order": "none"}, "notes_on_the_results": {"notes": ["Relaxed CsGeCl₃: space group R3m, 5 atoms in the primitive cell, 32.40 Å³ per atom, 3.20 g/cm³", "Neighbours: Cs has 12 Cl (6 at 3.85, 3 at 3.86 and 3 at 3.89 Å) [CsCl₁₂ cuboctahedron]. Ge has 6 Cl (3 at 2.37 and 3 at 3.08 Å) [GeCl₃ trigonal pyramid]. Cl has 2 Ge at 2.37 and 3.08 Å (174° apart) and 4 Cs (2 at 3.85, 1 at 3.86 and 1 at 3.89 Å).", "Formation energy: −1.536 eV per atom, from bcc Cs (space group Im-3m), Ge (space group Fd-3m) and Cl₂ molecules.", "Magnetism: no moments survive from a start with parallel spins.", "Band gap (r²SCAN): 2.36 eV, direct, at the zone-boundary point k = (0, 0, 1.5). Here k is in the reciprocal axes of the conventional cell."]}, "run_times": {"this_calculation": ["r²SCAN single point, 2 runs (5 atoms): 5 s (54 k-points, spin-polarised) and 6 s (256 k-points) on 4 vCPUs (AMD EPYC).", "r²SCAN relaxation (5 atoms, 54 k-points, 3 steps): 5 s on 4 vCPUs (AMD EPYC).", "r²SCAN single point with band energies, 2 runs (5 atoms, 54 k-points): 5 s (bands at 17 k-points) and 7 s (bands at 69 k-points) on 4 vCPUs (AMD EPYC).", "Together these used 1.9 vCPU-minutes."]}}